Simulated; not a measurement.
{"formula": "Sc2FeZn3", "space_group": "R-3m", "property": "relaxed structure and formation energy", "method": {"name": "r²SCAN", "program": "dft", "known_error": "On magnetic metals in our tests, it missed measured formation enthalpies by 0.08 eV per atom and volumes by 2% on average. Its competing phases and elements may have used any of our builds. Put on one zero, their energies agreed within 0.13 meV per atom in nine of ten, but about one magnetic run in fifty ended in another state."}, "notes": ["A learned potential took the relaxation's first steps, and DFT finished it. No distortion of lower symmetry was looked for, except any that an order of spins or orbitals brings, so the crystal may be unstable against one.", "The hull is built from a list of measured and predicted phases of these elements, in the same method. Most of those were relaxed by a learned potential and then loosely by DFT, which in a few left the potential's cell as it was.", "In our tests the cohesive energies of 22 transition metals missed by 0.4 eV per atom on average, and a compound carries its elements' errors in proportion.", "The states at the Fermi level are averaged over about 0.1 eV.", "The formation energy is relative to hcp Sc (ferromagnetic in r²SCAN, unlike the real metal; the moments lower that metal by about 40 meV per Sc atom), ferromagnetic bcc Fe and hcp Zn.", "Our list of phases has no other structure of this formula, so none was compared.", "r²SCAN puts the magnetic metals Cr, Fe and Co too low in energy beside many of their compounds, so one that has been made can seem unstable, most of all where that element is among its competing phases. In our tests, the formation energies of CoSb, Co₂P, Zr₂Co, HfCo₂, FeGe, FeSi and Cr₃Si lay about 0.1 to 0.2 eV per atom above measured ones, but those of Pt's alloys with Cr or Fe (CrPt₃, FePt, FePt₃ and Fe₃Pt) lay about as far below.", "r²SCAN can give a metal moments that are too large, or that the real one lacks, and can choose the wrong order."], "values": {"formation_energy_eV_per_atom": -0.281, "energy_above_hull_meV_per_atom": 66, "cohesive_energy_eV_per_atom": 3.14, "band_gap_eV": 0.0, "states_at_fermi_level_per_eV_per_atom": 0.63, "unenhanced_sommerfeld_coefficient_mJ_per_K2_per_mol_of_atoms": 1.5, "density_g_per_cm3": 5.84, "volume_Å3_per_atom": 16.21, "magnetic_order": "ferromagnetic", "kind_of_order_is_decided_in_this_method": true, "net_moment_μB_per_formula_unit": 1.91, "dimensions_of_bonding": 3, "is_polar": false, "nearest_neighbours_Å": {"Zn–Zn": 2.58, "Fe–Zn": 2.59, "Sc–Zn": 3.01}, "neighbours": {"Sc": "9 Zn (3 at 3.01 and 6 at 3.04 Å), 3 Fe at 3.02 Å and 4 Sc (3 at 3.14 and 1 at 3.22 Å)", "Fe": "6 Zn at 2.59 Å and 6 Sc at 3.02 Å [icosahedron]", "Zn": "4 Zn at 2.58 Å, 2 Fe at 2.59 Å and 6 Sc (2 at 3.01 and 4 at 3.04 Å) [icosahedron]"}, "lowest_mixture_of_other_formulas": [{"formula": "ScZn2", "space_group": "P6/mmm", "share_of_atoms": 0.75, "formation_energy_eV_per_atom": -0.407, "structure_is_by_analogy": true}, {"formula": "ScFe2", "space_group": "Fd-3m", "share_of_atoms": 0.25, "formation_energy_eV_per_atom": -0.164, "structure_is_from": "the Materials Project"}], "energy_above_that_mixture_meV_per_atom": 66}, "structure": {"cell": {"a": 5.152, "c": 12.692}, "sites": [["Sc", "6c", 0, 0, 0.3731], ["Fe", "3a", 0, 0, 0], ["Zn", "9d", 0.5, 0, 0.5]], "relaxed_in": "r²SCAN", "before_relaxation": {"source": "a calculated one from the Alexandria database", "space_group": "R-3m", "cell": {"a": 5.139, "c": 12.76}, "sites": [["Sc", "6c", 0, 0, 0.3719], ["Fe", "3a", 0, 0, 0], ["Zn", "9d", 0.5, 0, 0.5]]}}, "run_times": {"relaxation_and_ground_state": ["The learned potential PET-OMat, first guess at the structure, which DFT may not use (6 atoms): 10 s on 4 vCPUs (AMD EPYC).", "r²SCAN single point, 7 runs: from 3 s (6 atoms, 7×7×7 k-mesh, light settings) to 15 s (6 atoms, 1,024 k-points, spin-polarised) on 4 vCPUs (AMD EPYC), summing to 52 s.", "r²SCAN single point, 5 runs (spin-polarised): from 9 s (12 atoms, 200 k-points, light settings) to 16 s (24 atoms, 256 k-points) on 16 vCPUs, summing to 58 s.", "r²SCAN relaxation, 5 runs (spin-polarised): from 8 s (6 atoms, 432 k-points, 5 steps) to 25 s (6 atoms, 1,024 k-points, 4 steps) on 16 vCPUs, summing to 83 s.", "r²SCAN single point with band energies (6 atoms, 1,024 k-points, bands at 247 k-points, spin-polarised): 15 s on 16 vCPUs (AMD EPYC).", "Together these used 46 vCPU-minutes."]}}